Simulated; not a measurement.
{"material": "A free film of polar orthorhombic (Pca2₁) HfO2 with (111) faces, 4 layers of cations thick, at its crystal's own lattice, bare", "series": ["A free film of polar orthorhombic (Pca2₁) HfO2 with (111) faces, at its crystal's own lattice, bare. What changes is the thickness.", "A free film of HfO2 with faces that come from the fluorite cube's {111}, 4 layers of cations thick, at its crystal's own lattice, bare. What changes is the phase and its face.", "A free film of a compound in the phase polar orthorhombic (Pca2₁) with (111) faces, 4 layers of cations thick, at its crystal's own lattice, bare. What changes is the compound.", "A free film of polar orthorhombic (Pca2₁) HfO2 with (111) faces, 4 layers of cations thick, at its crystal's own lattice. What changes is what cancels the polarisation's bound charge."], "method": "Plane-wave PAW DFT in VASP 6.6.1, with static nuclei and a 600 eV cutoff, on a neutral periodic film of Hf16O32 with 14 Å of vacuum and a dipole correction. It was cut from the crystal's r²SCAN+rVV10 structure (indexed on a cell of 5.225, 5.015 and 5.038 Å at 90.0°, 90.0° and 90.0°), with a face of 7.108 × 7.242 Å at 60.8°. Energies are on a 1×2 k-mesh that is shifted off Γ. Levels are on a 2×2 one with Γ, which can miss a band's edge, and so are HSE06's energies, as differences from r²SCAN+rVV10's. One-shot HSE06 is HSE06's energy and levels on r²SCAN+rVV10's orbitals, without self-consistency. There is no vibrational energy, substrate or electrode. The learned potential PET-MAD, with an electrostatic term of ours, relaxed 610 arrangements of a face on 1 cut between the layers of cations, with the inside held, and then 21 whole films. It also relaxed 2 starts made from the forms that like films take at another thickness or strain, in a smaller cell or in a like compound. With steps from PET-MAD, r²SCAN+rVV10 relaxed 2 structures, and this is the lowest that keeps the phase. The others ended +0.28 eV from it. No larger cell was searched, and no other phase unless this film or a like one fell into it. Every atom was free, with no symmetry. The other functionals' values are single points on that structure and on its crystal's. By our own marks, a film keeps its phase if at most a twentieth of its middle layers' bonds break, as few are new, and as vectors they lie within 0.35 Å of the crystal's on average. A bond that moves by over 1.2 Å counts as broken.", "known_errors": ["r²SCAN+rVV10's bare surface energies, as means over Wulff shapes, against 17 measured on oxides, nearly all by calorimetry on powders: 28% off on average (our mark is 25%), and 7 are too large in size; the changes between them are 79% off (mark 50%), and 37 of 49 go the right way. This missed our marks. The measurements disagree too: monoclinic ZrO2 has 3.45 J/m² by its heat of solution (Radha et al., 2009), and 1.93 by that of adsorbing water (Drazin and Castro, 2015).", "r²SCAN+rVV10's shifts of the outer atoms, against 18 from diffraction on TiO2, Al2O3, MgO and ZnO: 64% off on average (our mark is 40%), and 12 are too large in size; 16 of 18 have the right sign. This missed our marks.", "The crystals' ionisation energies in HSE06, one-shot or self-consistent, against 9 from photoemission on oxides and GaN: 7% off on average (our mark is 10%), and 3 are too large in size; the changes between them are 71% off (mark 50%), and 24 of 27 go the right way. This missed our marks.", "A search with twice the effort, from another seed, found a lower form, by over 0.02 J/m², in 0 of 40 bare films that keep their phase. The largest gain was 0.00 J/m², or 0% of their mean surface energy.", "The records give the forms so found, but a film with no such start may have missed as much.", "In PBEsol, Quantum ESPRESSO's energies for each area differ from VASP's by 1.1% on average, in 82 of our bare films.", "On average over the 348 of our bare HfO2 films that had both, one-shot HSE06 differs from self-consistent HSE06 by 0.3% in the energy for each area, +0.05 eV (+0.6%) in the ionisation energy and +0.13 eV (+2.5%) in the gap.", "Another code, our DFT code, with its own PAW files, puts the polar, antipolar and tetragonal crystals' r²SCAN+rVV10 energies over the monoclinic's within 2.1 meV per cation of VASP's, and within 3.5%."], "doubts": ["Some of these results are doubtful; see the notes after them."], "thickness_at_the_crystal's_density_nm": 1.18, "r²SCAN+rVV10_phase": "Of the 81 bonds that its middle has as cut, it has broken 0, and it has made 0 new. As vectors they lie 0.13 Å from the crystal's. The coordination there is 6.7. So it keeps its phase.", "energies": {"about": "The film's energy over that of its crystal, for the area of its two faces, so it's their mean.", "excess_energy_J_per_m2": {"r²SCAN+rVV10": 1.723, "r²SCAN": 1.465, "PBEsol": 1.386, "LDA": 1.632, "one-shot HSE06": 1.325, "HSE06": 1.319, "spread_as_percent_of_the_main_value": 23}, "the_compound's_usual_phase": "monoclinic (P2₁/c)", "the_film's_energy_over_that_phase's_crystal_meV_per_cation": {"r²SCAN+rVV10": 648.6, "r²SCAN": 575.1, "PBEsol": 545.6, "LDA": 620.6, "one-shot HSE06": 536.1, "HSE06": 534.8}, "its_own_crystal's_part_of_that_meV_per_cation": {"r²SCAN+rVV10": 44.8, "r²SCAN": 61.7, "PBEsol": 60.0, "LDA": 48.6, "one-shot HSE06": 71.9, "HSE06": 72.4}}, "r²SCAN+rVV10_stress": {"about": "The film's stress beyond its crystal's, as the mean of its two faces. It's positive where a face would shrink, and x is along the cell's first axis.", "excess_stress_N_per_m": {"xx": 3.47, "yy": 3.27, "xy": 0.14}}, "r²SCAN+rVV10_polarisation": {"the_crystal's_bound_charge_by_formal_charges": "0.91 e on each face of the cell (33 μC/cm²), positive on the bottom", "cations'_mean_shift_against_the_anions_along_x_y_and_the_normal_A": {"in_the_crystal": [0.204, -0.114, -0.168], "in_the_film's_middle": [0.201, -0.096, -0.061]}, "about_that_shift": "The film's is the crystal's, plus the mean change in each middle cation's offset from the centre of the 8 anions that are its nearest in the unstrained crystal.", "that_shift_in_the_middle_along_the_crystal's_as_percent_of_it": 75}, "levels_eV": {"the_top's_vacuum_over_the_bottom's": {"r²SCAN+rVV10": 1.76, "r²SCAN": 1.77, "PBEsol": 1.61, "LDA": 1.6, "HSE06": 1.87}, "about_the_edges": "Against the vacuum beside each face. The film's own edges are its last filled and first empty levels, wherever in the film they lie. The crystal's edges are those of the bulk, placed by the mean potential at the middle layers' cations, so they leave out surface states and confinement.", "the_film's_own_edges": {"r²SCAN+rVV10": {"top": {"ionisation_energy": 7.26, "electron_affinity": 3.96}, "bottom": {"ionisation_energy": 5.49, "electron_affinity": 2.2}, "gap": 3.29}, "one-shot HSE06": {"top": {"ionisation_energy": 8.0, "electron_affinity": 3.54}, "bottom": {"ionisation_energy": 6.24, "electron_affinity": 1.78}, "gap": 4.46}, "HSE06": {"top": {"ionisation_energy": 7.96, "electron_affinity": 3.72}, "bottom": {"ionisation_energy": 6.09, "electron_affinity": 1.85}, "gap": 4.23}}, "the_crystal's_edges": {"r²SCAN+rVV10": {"top": {"ionisation_energy": 8.28, "electron_affinity": 3.3}, "bottom": {"ionisation_energy": 6.52, "electron_affinity": 1.54}, "gap": 4.98}, "one-shot HSE06": {"top": {"ionisation_energy": 9.03, "electron_affinity": 2.8}, "bottom": {"ionisation_energy": 7.27, "electron_affinity": 1.04}, "gap": 6.23}, "HSE06": {"top": {"ionisation_energy": 9.05, "electron_affinity": 2.91}, "bottom": {"ionisation_energy": 7.18, "electron_affinity": 1.04}, "gap": 6.14}}}, "r²SCAN+rVV10_structure": {"about": "Coordinations are Hoppe's effective ones, with their weighted bond lengths. An anion's charge is Bader's, with its hydrogens'. A face's anions are those down to 1.2 Å under its outer layer of cations.", "space_group_within_0.05_A": "P1", "its_cut_leaves_two_like_faces": false, "the_crystal": {"coordination": 6.8, "bond_A": 2.131, "bader_charge_e": 2.67, "anions": ["4 O on 3 cations at 2.10 Å, -1.32 e", "4 O on 4 cations at 2.17 Å, -1.34 e"]}, "layers_of_cations_from_the_top": {"coordination": [5.7, 6.7, 6.7, 5.6], "bond_A": [2.106, 2.125, 2.121, 2.104], "bader_charge_e": [2.64, 2.67, 2.66, 2.63]}, "spacings_between_them_A": [2.942, 2.955, 2.945], "their_changes_from_the_crystal's_percent": [0.1, 0.6, 0.2], "each_face's_anions_and_any_foreign_ones_inside": {"top": ["2 O on 2 cations at 1.98 Å, -1.25 e", "4 O on 3 cations at 2.13 Å, -1.33 e", "2 O on 4 cations at 2.19 Å, -1.33 e"], "bottom": ["2 O on 2 cations at 2.05 Å, -1.31 e", "4 O on 3 cations at 2.14 Å, -1.34 e", "2 O on 4 cations at 2.17 Å, -1.34 e"]}, "cell_A": [[7.108, 0.0, 0.0], [3.538, 6.319, 0.0], [0.0, 0.0, 25.0]], "fractional_positions": {"O": "0.9143 0.9551 0.7191; 0.4037 0.6383 0.7096; 0.9706 0.5417 0.7027; 0.4521 0.0163 0.7006; 0.8003 0.3305 0.6749; 0.3293 0.3625 0.6492; 0.7803 0.8600 0.6344; 0.1772 0.9509 0.6342; 0.5893 0.6345 0.6022; 0.0610 0.3264 0.5904; 0.6507 0.2208 0.5857; 0.1283 0.6792 0.5815; 0.4622 0.0201 0.5556; 0.9912 0.0432 0.5306; 0.4500 0.5449 0.5190; 0.8368 0.6325 0.5153; 0.2477 0.3215 0.4839; 0.7198 0.0128 0.4716; 0.3103 0.9057 0.4665; 0.7904 0.3613 0.4639; 0.1235 0.7043 0.4387; 0.6533 0.7219 0.4122; 0.1050 0.2282 0.4001; 0.4968 0.3187 0.3967; 0.8996 0.0150 0.3670; 0.3825 0.6910 0.3525; 0.9742 0.5825 0.3513; 0.4489 0.0424 0.3484; 0.7693 0.4009 0.3067; 0.3047 0.3886 0.2889; 0.7664 0.9041 0.2850; 0.1443 0.0024 0.2809", "Hf": "0.6431 0.6728 0.6803; 0.1227 0.7138 0.6754; 0.6576 0.1389 0.6748; 0.1330 0.2304 0.6707; 0.3244 0.3595 0.5641; 0.3082 0.8472 0.5608; 0.8041 0.8964 0.5546; 0.7885 0.3887 0.5510; 0.9839 0.0403 0.4451; 0.9750 0.5267 0.4410; 0.4601 0.5832 0.4371; 0.4487 0.0751 0.4345; 0.6541 0.7224 0.3297; 0.6121 0.2161 0.3212; 0.1246 0.2552 0.3192; 0.0951 0.7811 0.3163"}}, "notes_on_the_results": {"doubts": ["By formal charges, the crystal's polarisation and any moved ions leave over 11 μC/cm² on each face. So its energy and stress include those of the field and the changed polarisation throughout it, and aren't its faces' own."]}, "run_times": ["a crystal's r²SCAN+rVV10 relaxation in VASP, with steps from PET-MAD, 6 runs (12 atoms): 264 to 519 s each on 8 vCPUs (AMD EPYC).", "a search of the faces with the learned potential PET-MAD, 2 runs (48 atoms): 298 to 784 s each on 16 vCPUs (AMD EPYC).", "a film's r²SCAN+rVV10 relaxation in VASP, with steps from PET-MAD, 2 runs (48 atoms): 459 to 478 s each on 16 vCPUs (Intel Xeon).", "relaxations with the learned potential PET-MAD (48 atoms): 29 s on 8 vCPUs (Intel Xeon).", "a film's single points in VASP, in r²SCAN+rVV10, r²SCAN, PBEsol and the LDA, with Bader's charges by critic2 (48 atoms): 808 s on 16 vCPUs (AMD EPYC).", "a film's one-shot HSE06 single point in VASP, after one in r²SCAN+rVV10 (48 atoms): 739 s on 16 vCPUs (AMD EPYC).", "a film's HSE06 single point in VASP, after one in r²SCAN+rVV10 (48 atoms): 3,039 s on 32 vCPUs (Intel Xeon).", "a crystal's single points in VASP, in r²SCAN+rVV10, r²SCAN, PBEsol and the LDA, with Bader's charges by critic2, 2 runs (12 atoms): 207 to 257 s each on 8 vCPUs (AMD EPYC).", "a crystal's one-shot HSE06 single point in VASP, after one in r²SCAN+rVV10, 3 runs (12 atoms): 124 to 188 s each on 8 vCPUs (AMD EPYC).", "a crystal's HSE06 single point in VASP, after one in r²SCAN+rVV10, 3 runs (12 atoms): 583 to 1,121 s each on 32 vCPUs (AMD EPYC).", "a crystal's r²SCAN+rVV10 relaxation in VASP, with steps from PET-MAD, 3 runs (12 to 24 atoms): 415 to 482 s each on 16 vCPUs (AMD EPYC).", "a crystal's single points in VASP, in r²SCAN+rVV10, r²SCAN, PBEsol and the LDA, with Bader's charges by critic2 (12 atoms): 176 s on 16 vCPUs (AMD EPYC)."]}